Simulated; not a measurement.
{"material": "amorphous SiO₂/largely crystalline HfO₂ with an oxide layer of 75% V and 25% Lu", "family": "dipole layers between amorphous silica and largely crystalline hafnia", "design": {"dopant": "Lu", "codopant": "V", "share": 75}, "added_cations_1e14_per_cm2": {"Lu": 1.81, "V": 5.44}, "method": "Learned potentials made this structure. NEP89 quenched the two films, and PET-MAD relaxed them, and then, with every mass set to 25 u, melted the middle of the stack at 5000 K, held it at 3200 K for 4.5 ps, cooled it to 1400 K in 9 ps and then to 100 K, and relaxed it. r²SCAN at 500 eV (PAW, Γ point, dipole correction) then relaxed it for up to 12 steps, towards 0.12 eV/Å. Atoms tagged 0 stayed where the potentials put them, and those tagged 2 moved as one body. The undoped stacks' and crystalline oxides' values were calculated beforehand in the DFT code, with the same PAW files. A threshold shift is the vacuum step of a blank, which is the same stack with a layer of HfO₂, less this stack's.", "check_against_measurements": "This method missed its check: for six elements, differences between mean shifts were 0.32 V off, where 0.25 was allowed and predicting no change gives 0.44. That supports a large change's direction, and not its size. The other quantities are unchecked. No measured shift was compared for Lu. No measured shift was compared for V.", "limits": "There is no silicon channel, gate metal or fixed charge, and the layer was put at the interface by hand. The potentials have no explicit long-range electrostatics. PET-MAD's energies favour large dipoles more than r²SCAN's do, so it probably exaggerates differences between layers. The slab's free faces can set its gap. The melt's height is fixed by an assumed volume for each oxide, which the added thickness mostly repeats.", "note": "This is one small glass. Its step scatters from glass to glass by 0.6 to 1.2 V, depending on the layer, so only the mean of many is a prediction. A state's shares are as the DFT code divides it among the atoms, and another division would give other shares.", "zero_of_the_shifts": "The blank only adds HfO₂ to HfO₂, which should shift nothing, yet its vacuum step lies 0.26 ± 0.05 V from that of the stack with no layer, for an unknown cause. So the zero of these shifts is unsure by about that much, and those from the blank were mostly more negative than the measured ones. This layer's mean shift is negative from the blank and positive from the stack with no layer, so the calculation doesn't show which way it moves a threshold.", "threshold_shift_of_all_cells_V": {"mean": -0.112, "standard_error": 0.066, "cells": 127, "mean_from_the_stack_with_no_layer": 0.15}, "r2SCAN": {"vacuum_step_hafnia_less_silica_eV": -1.31, "slab_gap_eV": 2.104, "highest_filled_state_shares": {"O": 0.95, "Si": 0.0, "Hf": 0.04, "V": 0.01, "Lu": 0.01}, "lowest_empty_state_shares": {"O": 0.24, "Si": 0.0, "Hf": 0.03, "V": 0.73, "Lu": 0.0}, "threshold_shift_V": -0.512, "largest_force_left_eV_per_angstrom": 0.261, "dopants": {"Lu": {"effective_coordination_number": 5.5, "oxygen_bond_angstrom": 2.239, "share_of_its_oxygens_on_Si": 0.18, "share_of_its_oxygens_on_Hf": 0.36}, "V": {"effective_coordination_number": 4.08, "oxygen_bond_angstrom": 1.729, "share_of_its_oxygens_on_Si": 0.12, "share_of_its_oxygens_on_Hf": 0.46}}, "Si_O_Si_bridges": 45, "oxygens_on_one_Si": 6, "O_O_bonds": 0}, "structure_from_the_learned_potentials": {"cell_angstrom": [10.5, 10.5, 30.0], "elements": "O O Si O O O O O O Si Si Si Si O O Si O Si O O O Si Si O O Si O O Si O O O O Si O Si Si O O Si O O O O O O O O Si O O O Si O O O O Si Si Si Si O Si Si O O O O O Si O O Hf O O Hf O Hf Hf O O O Hf Hf O O Hf O Hf O Hf O O O Hf O Hf O O O O O Hf O O O O O O O O O O O O O O O O Hf O O Hf Hf O O O Hf O O Hf Hf O O O Hf O O Hf Hf O Hf Hf Hf O O O O V V O O V O O Lu O V O Lu O O V O V O O O O O", "tags": "11001001010010001110111011101010100111100110100101100101011000010011101021212121212121112222221211111221222211121111211111121122221122221221212211111111111111111111111111", "positions_angstrom": [[8.151, 1.64, 11.765], [4.454, 8.335, 10.074], [0.344, 5.976, 6.297], [9.718, 9.804, 5.486], [4.966, 4.912, 10.271], [4.152, 6.838, 7.984], [7.251, 0.693, 5.37], [8.9, 4.327, 11.248], [0.529, 8.757, 7.604], [7.15, 0.386, 11.42], [0.458, 9.596, 8.976], [3.5, 6.407, 6.557], [6.919, 4.924, 17.164], [6.832, 5.11, 6.847], [0.654, 3.058, 8.029], [5.507, 4.121, 6.716], [6.865, 0.04, 9.843], [9.208, 8.649, 11.261], [7.866, 5.659, 9.228], [6.113, 8.684, 7.99], [1.606, 2.326, 10.466], [5.437, 3.465, 9.739], [8.118, 5.712, 10.844], [4.323, 5.068, 6.1], [0.071, 8.68, 12.151], [1.474, 9.336, 11.671], [6.592, 8.351, 20.707], [5.189, 3.599, 8.224], [0.525, 2.091, 9.295], [5.562, 2.706, 5.844], [6.822, 5.77, 11.819], [8.28, 10.356, 7.573], [3.729, 2.316, 17.167], [6.818, 10.139, 8.256], [4.544, 0.043, 5.454], [1.766, 1.914, 12.046], [5.301, 5.223, 11.808], [5.312, 8.83, 12.591], [9.573, 9.236, 9.782], [5.759, 1.071, 6.007], [3.595, 9.379, 7.604], [2.774, 8.55, 12.195], [4.552, 2.335, 10.447], [9.48, 6.137, 7.227], [3.436, 7.384, 17.619], [8.721, 3.647, 7.577], [3.735, 7.748, 5.595], [1.621, 9.244, 10.045], [0.486, 8.895, 5.97], [9.528, 2.253, 9.81], [8.884, 7.075, 11.172], [1.92, 6.02, 6.775], [4.563, 8.34, 8.408], [6.995, 3.126, 10.001], [1.916, 9.595, 5.525], [0.597, 3.957, 15.603], [0.292, 7.362, 5.401], [4.223, 8.028, 11.679], [4.759, 2.225, 12.066], [8.717, 0.44, 6.102], [3.476, 9.358, 5.976], [0.119, 4.393, 5.818], [10.071, 3.192, 6.812], [8.402, 2.866, 10.743], [9.642, 1.796, 6.1], [0.574, 0.648, 8.6], [5.79, 0.956, 12.167], [1.343, 0.363, 12.173], [3.272, 1.974, 12.628], [8.234, 5.179, 7.714], [7.991, 9.544, 11.896], [5.866, 0.78, 7.603], [6.641, 5.839, 23.103], [6.491, 3.025, 20.582], [4.893, 6.953, 22.812], [8.456, 4.335, 20.346], [6.64, 4.466, 24.576], [4.963, 4.309, 20.537], [1.394, 3.176, 24.204], [3.261, 3.081, 20.181], [3.143, 4.467, 24.574], [6.624, 1.577, 17.106], [8.393, 8.426, 24.199], [10.063, 1.503, 19.331], [1.395, 9.681, 22.617], [9.76, 1.712, 17.211], [6.853, 1.524, 19.257], [3.386, 10.086, 17.586], [3.141, 5.839, 23.101], [3.142, 9.716, 24.575], [10.142, 0.593, 23.099], [10.142, 4.469, 24.576], [3.143, 2.026, 24.63], [6.643, 7.276, 24.628], [1.246, 9.562, 20.53], [1.394, 4.43, 22.62], [10.407, 6.924, 19.292], [9.985, 7.176, 16.569], [8.38, 7.391, 19.31], [4.888, 8.784, 15.514], [9.637, 5.05, 18.706], [8.391, 4.431, 22.621], [8.393, 3.175, 24.203], [10.144, 3.025, 20.766], [10.143, 2.028, 24.628], [3.142, 7.275, 24.626], [4.893, 1.704, 22.813], [10.143, 7.279, 24.627], [9.128, 2.428, 14.53], [10.21, 5.6, 20.974], [7.122, 7.575, 14.26], [8.391, 9.68, 22.615], [8.373, 0.22, 19.138], [10.173, 8.216, 20.956], [8.132, 9.261, 16.815], [10.095, 0.269, 20.997], [8.392, 6.955, 22.812], [4.638, 5.645, 19.002], [6.608, 5.66, 20.971], [3.036, 1.522, 18.85], [1.79, 7.88, 19.625], [6.684, 0.326, 20.992], [6.446, 6.945, 19.187], [6.642, 0.59, 23.103], [5.135, 1.981, 14.822], [8.299, 4.467, 16.408], [10.142, 9.719, 24.569], [1.394, 8.426, 24.2], [4.892, 9.677, 22.618], [1.394, 1.707, 22.812], [8.446, 9.205, 20.538], [10.067, 3.658, 17.277], [4.893, 4.428, 22.618], [6.643, 2.026, 24.629], [6.643, 9.717, 24.574], [4.893, 8.423, 24.202], [6.971, 4.823, 18.776], [8.392, 1.707, 22.812], [3.142, 0.59, 23.104], [1.339, 4.18, 20.4], [1.392, 6.956, 22.811], [5.006, 9.689, 20.492], [10.142, 5.841, 23.104], [4.893, 3.175, 24.201], [10.29, 9.968, 15.74], [8.457, 2.815, 18.968], [9.449, 5.075, 13.87], [3.11, 0.043, 20.9], [9.754, 8.885, 16.893], [5.252, 2.437, 16.34], [10.323, 8.995, 18.554], [1.336, 0.504, 19.092], [10.237, 3.606, 14.134], [5.695, 4.154, 16.446], [6.843, 6.529, 16.976], [8.434, 0.739, 15.778], [5.568, 8.781, 18.411], [4.301, 8.776, 17.198], [1.645, 5.622, 18.976], [8.509, 6.381, 15.31], [4.324, 6.462, 12.181], [6.974, 10.246, 14.423], [6.086, 8.877, 14.195], [1.065, 2.989, 18.651], [3.16, 6.656, 19.446], [4.925, 0.881, 19.25], [5.222, 3.756, 12.566], [3.096, 5.532, 20.987], [0.824, 2.928, 12.885], [4.09, 7.824, 20.285]]}, "structure_after_r2SCAN": {"cell_angstrom": [10.5, 10.5, 30.0], "elements": "O O Si O O O O O O Si Si Si Si O O Si O Si O O O Si Si O O Si O O Si O O O O Si O Si Si O O Si O O O O O O O O Si O O O Si O O O O Si Si Si Si O Si Si O O O O O Si O O Hf O O Hf O Hf Hf O O O Hf Hf O O Hf O Hf O Hf O O O Hf O Hf O O O O O Hf O O O O O O O O O O O O O O O O Hf O O Hf Hf O O O Hf O O Hf Hf O O O Hf O O Hf Hf O Hf Hf Hf O O O O V V O O V O O Lu O V O Lu O O V O V O O O O O", "tags": "11001001010010001110111011101010100111100110100101100101011000010011101021212121212121112222221211111221222211121111211111121122221122221221212211111111111111111111111111", "positions_angstrom": [[8.128, 1.667, 11.761], [4.49, 8.299, 10.083], [0.344, 5.976, 6.297], [9.718, 9.804, 5.486], [4.927, 4.803, 10.3], [4.152, 6.838, 7.984], [7.251, 0.693, 5.37], [8.939, 4.344, 11.208], [0.529, 8.757, 7.604], [7.177, 0.373, 11.426], [0.458, 9.596, 8.976], [3.5, 6.407, 6.557], [7.239, 4.319, 17.334], [6.832, 5.11, 6.847], [0.654, 3.058, 8.029], [5.507, 4.121, 6.716], [6.879, 0.026, 9.849], [9.228, 8.642, 11.256], [7.861, 5.68, 9.211], [6.113, 8.684, 7.99], [1.661, 2.295, 10.454], [5.472, 3.401, 9.724], [8.125, 5.707, 10.819], [4.323, 5.068, 6.1], [0.097, 8.645, 12.136], [1.518, 9.252, 11.638], [6.832, 7.648, 20.925], [5.189, 3.599, 8.224], [0.555, 2.089, 9.297], [5.562, 2.706, 5.844], [6.818, 5.709, 11.765], [8.28, 10.356, 7.573], [4.015, 1.669, 17.409], [6.818, 10.139, 8.256], [4.544, 0.043, 5.454], [1.815, 1.835, 12.019], [5.313, 5.138, 11.813], [5.358, 8.687, 12.639], [9.579, 9.247, 9.786], [5.759, 1.071, 6.007], [3.595, 9.379, 7.604], [2.803, 8.454, 12.171], [4.656, 2.221, 10.435], [9.48, 6.137, 7.227], [3.659, 6.718, 17.756], [8.721, 3.647, 7.577], [3.735, 7.748, 5.595], [1.631, 9.181, 10.011], [0.486, 8.895, 5.97], [9.574, 2.237, 9.849], [8.864, 7.082, 11.168], [1.92, 6.02, 6.775], [4.563, 8.34, 8.408], [7.048, 3.136, 9.942], [1.916, 9.595, 5.525], [0.717, 3.422, 15.646], [0.292, 7.362, 5.401], [4.259, 7.941, 11.678], [4.811, 2.149, 12.061], [8.717, 0.44, 6.102], [3.476, 9.358, 5.976], [0.119, 4.393, 5.818], [10.071, 3.192, 6.812], [8.428, 2.876, 10.734], [9.642, 1.796, 6.1], [0.574, 0.648, 8.6], [5.819, 0.867, 12.224], [1.445, 0.278, 12.128], [3.312, 1.955, 12.613], [8.234, 5.179, 7.714], [8.033, 9.549, 11.909], [5.866, 0.78, 7.603], [6.867, 5.096, 23.285], [6.605, 2.304, 20.584], [5.118, 6.21, 22.994], [8.689, 3.636, 20.51], [6.866, 3.723, 24.757], [5.086, 3.571, 20.742], [1.619, 2.433, 24.385], [3.436, 2.304, 20.395], [3.369, 3.724, 24.756], [6.844, 0.793, 17.237], [8.618, 7.683, 24.381], [10.322, 0.831, 19.478], [1.62, 8.938, 22.798], [9.984, 1.112, 17.354], [7.084, 0.76, 19.357], [3.632, 9.436, 17.692], [3.367, 5.096, 23.282], [3.367, 8.973, 24.757], [10.368, -0.15, 23.281], [10.368, 3.726, 24.758], [3.368, 1.283, 24.812], [6.868, 6.532, 24.81], [1.525, 8.859, 20.741], [1.619, 3.687, 22.801], [10.657, 6.244, 19.499], [10.534, 6.573, 15.598], [8.615, 6.785, 19.443], [5.064, 8.26, 15.603], [9.976, 4.356, 18.894], [8.616, 3.688, 22.802], [8.618, 2.432, 24.384], [10.414, 2.332, 20.922], [10.368, 1.284, 24.809], [3.367, 6.532, 24.807], [5.118, 0.961, 22.994], [10.368, 6.535, 24.809], [9.289, 1.747, 14.671], [10.438, 4.9, 21.176], [7.103, 7.093, 14.149], [8.616, 8.937, 22.797], [8.677, -0.564, 19.186], [10.394, 7.61, 21.004], [8.679, 8.177, 16.456], [10.337, -0.403, 21.161], [8.617, 6.212, 22.993], [4.873, 4.832, 19.144], [6.812, 4.924, 21.148], [3.246, 0.797, 19.004], [2.14, 7.095, 20.068], [6.964, -0.4, 21.124], [6.639, 6.247, 19.417], [6.867, -0.153, 23.284], [5.286, 1.413, 14.996], [8.643, 3.994, 16.59], [10.367, 8.976, 24.75], [1.619, 7.683, 24.381], [5.117, 8.934, 22.8], [1.619, 0.964, 22.994], [8.625, 8.548, 20.704], [10.359, 3.039, 17.38], [5.119, 3.685, 22.799], [6.869, 1.282, 24.81], [6.868, 8.974, 24.756], [5.118, 7.68, 24.383], [7.372, 4.271, 18.937], [8.618, 0.963, 22.993], [3.367, -0.153, 23.285], [1.592, 3.499, 20.566], [1.617, 6.212, 22.992], [5.23, 8.949, 20.681], [10.367, 5.098, 23.285], [5.119, 2.432, 24.383], [10.775, 9.464, 15.707], [8.663, 2.081, 19.199], [9.262, 4.448, 14.009], [3.351, -0.698, 21.095], [10.38, 8.019, 16.486], [5.513, 1.767, 16.52], [10.923, 7.74, 18.136], [1.535, -0.302, 19.206], [10.216, 3.1, 14.251], [6.061, 3.435, 16.681], [6.964, 5.904, 17.118], [8.826, 0.01, 15.907], [5.86, 8.19, 18.438], [4.584, 8.17, 17.288], [1.945, 4.938, 19.059], [8.486, 6.029, 15.395], [4.335, 6.376, 12.178], [7.169, 9.747, 14.583], [6.185, 8.483, 14.21], [1.336, 2.277, 18.8], [3.421, 5.956, 19.349], [5.128, 0.136, 19.448], [5.285, 3.669, 12.579], [3.316, 4.783, 21.167], [0.783, 2.73, 12.882], [4.566, 7.049, 20.22]]}, "run_times": ["melt and quench of 2 cells with the learned potential PET-MAD, 64 runs (170 atoms): 2,165 to 5,495 s each on 4 vCPUs (AMD EPYC, Intel Xeon).", "r²SCAN relaxation, 128 runs (170 atoms): 115 to 897 s each on 16 vCPUs (AMD EPYC, Intel Xeon).", "HSE06 single point, 4 runs (170 atoms): 672 to 1,406 s each on 16 vCPUs (AMD EPYC, Intel Xeon)."]}